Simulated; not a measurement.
{"formula": "Li2CaNiF6", "space_group": "R3", "property": "orbital make-up of the electronic states", "method": {"name": "r²SCAN+U (U = 2.4 eV on Ni), with Löwdin's projections of the states", "program": "our DFT code", "known_error": "In our tests on eleven compounds of Cr to Ni, VASP's U, which acts on other orbitals than our DFT code's, gave the d states 1 to 9 points more of the valence edge, in one made the lowest empty state another band's, and moved the d states' centre up by up to 0.4 eV and the anion's p down by up to 0.6 in the five where those were compared, while another choice of orbitals often changes a share by 10 to 60% of itself."}, "notes": ["Our DFT code projects the states on free atoms' orbitals, made orthogonal by Löwdin's method, and our own script averages over energy, so counts and shares are approximate.", "A shell's centre is the mean energy of the middle 80% of its filled states, over all its element's atoms, and its marks are the means around their 10% and 90% points. Its count includes its share of the bonds, so a formally empty shell has one too.", "What a shell has below the lowest energy that is counted, as in the 2s bands of N, O and F, is left out, so its count can be short.", "Energies are from the valence-band top, and states are counted down to −12 eV. A shell may have gaps between its marks, so its centre is a mean and needn't be a level. Weight in a distant band can pull a mark far out, and the centre too.", "The U lowers the filled states of the shell that it acts on and raises the empty ones, so these figures depend on its size.", "The shares of the highest filled and the lowest empty state are means over any states that are degenerate with them. Those within 0.3 eV can differ, since a flatter band nearby can outweigh that state.", "The rest of the states lies in shells that aren't named, such as most elements' outer s, or in no orbital, as between the atoms. Most metals' empty p shells aren't projected on, so their neighbours' counts and shares take in part of that weight.", "The empty d shell of Ca is projected on for the shares, and not for the counts.", "The d shell of Ca is wide enough to take in part of the neighbours' states, so its weight in the filled states can be too high.", "The remaining notes are on the crystal's structure and ground state.", "In our tests on five chlorides and bromides, the gap in r²SCAN with a U was up to 1.5 eV too narrow. We have tested no fluoride, whose gap may be several eV too narrow.", "r²SCAN+U can choose the wrong magnetic order, or give one to a crystal that really has none."], "caution": "The crystal's structure or ground state is in some doubt; see the notes after the results.", "values": {"filled_shells": {"Ni 3d": {"electrons_per_atom": 8.1, "centre_eV": -1.35, "lower_mark_eV": -4.3, "upper_mark_eV": -0.1}, "F 2p": {"electrons_per_atom": 5.8, "centre_eV": -2.52, "lower_mark_eV": -4.0, "upper_mark_eV": -1.2}}, "shares_within_0.3_eV_of_the_valence_band_top_percent": {"Ni 3d": 70, "F 2p": 29, "the rest": 1}, "shares_within_0.3_eV_of_the_conduction_band_bottom_percent": {"Ni 3d": 89, "F 2p": 8, "Ca 3d": 1, "the rest": 2}, "shares_of_the_highest_filled_state_percent": {"Ni 3d": 76, "F 2p": 23}, "shares_of_the_lowest_empty_state_percent": {"Ni 3d": 89, "F 2p": 7, "Ca 3d": 2, "the rest": 2}, "other_spins_edge_below_the_valence_band_top_eV": 0.2, "other_spins_edge_above_the_conduction_band_bottom_eV": 1.03, "top_and_bottom_have_opposite_spins": false}, "structure": {"cell": {"a": 5.212, "c": 14.189}, "sites": [["Li", "3a", 0, 0, 0], ["Li", "3a", 0, 0, 0.4896], ["Ca", "3a", 0, 0, 0.2106], ["Ni", "3a", 0, 0, 0.6987], ["F", "9b", 0.0088, 0.3446, 0.7675], ["F", "9b", 0.0194, 0.6235, 0.2738]], "relaxed_in": "r²SCAN+U (U = 2.4 eV on Ni)", "starting_structure": "a calculated one from the Alexandria database"}, "ground_state": {"method": "r²SCAN+U", "program": "our DFT code", "energy_above_hull_meV_per_atom": 56, "magnetic_order": "ferromagnetic", "kind_of_order_is_decided_in_this_method": false}, "notes_on_the_results": {"notes": ["The remaining notes are on the crystal's structure and ground state.", "The magnetic order is undecided, since the lowest states are too close to rank with confidence."]}, "run_times": {"this_property": ["Our DFT code, r²SCAN+U single point with density of states, 2 runs (10 atoms, 6×6×6 k-mesh, 13×13×13 k-mesh for the density of states, spin-polarised): 66 to 69 s each on 16 vCPUs (Intel Xeon).", "Of these, the runs added for the analysis of the shells (methods run: r²SCAN+U) used 18 vCPU-minutes.", "Of these, the runs added for the analysis of the band edges (methods run: r²SCAN+U) used 18 vCPU-minutes.", "A calculation may also rest on runs that weren't added for it."]}}